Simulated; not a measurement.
{"material": "amorphous HfAl₂O₅", "defect": "Bi in place of Al", "method": "These results are calculated by density functional theory, in the hybrid HSE06 unless a key names another functional. The film is modelled by 6 periodic cells, with no surface, which were chosen from 8 for a low energy and a wide gap. First the learned potential PET-MAD-S 1.6 quenched them from the melt at about 70 K/ps, with springs to keep hot anions from pairing. r²SCAN then aged each by keeping whichever of over 100 local disturbances lowered it, and r²SCAN+rVV10 relaxed it to zero stress. Plain r²SCAN then relaxed its atoms once more. Each site is a random Al atom of a cell. The film only relaxes about the defect, and isn't melted or annealed with it, so an impurity that was there during growth may be bonded otherwise. Our plane-wave PAW DFT code relaxed each charge at fixed volume and spin, first in r²SCAN (500 eV) from distorted starts and from the neighbouring charges' structures, and then in HSE06 (450 eV) from the best of those, at the k-point (¼, ¼, ¼), with Γ too for the band edges. Spin–orbit coupling and zero-point motion are left out. Charged cells have Kumagai and Oba's correction, and vertical levels that of Gake et al., both in our own code, with the film's dielectric constants from perturbation theory in r²SCAN, at Γ in one to three of its cells.", "known_error": "In our tests, mostly on vacancies, H and main-group guests in oxides and nitrides, a site's thermodynamic level in HSE06 moved by 0.05 eV in VASP at the same structures (root mean square), by 0.2 in a cell four times as large, and by 0.2 with 60% more starts, which moved a mean of six sites by 0.1. Most hardly moved, and a few by 1 eV or more. Those starts moved HSE06's vertical levels by 0.4 eV, and formation energies in both HSE06 and r²SCAN by 0.2, apart from two sites in Si₃N₄. Where we compared them, HSE06's gaps of such cells lay from about 1.5 eV under measured ones (SiO₂ and AlN) to about 1 over (Nb₂O₅), so whether a level near an edge is in a real film's gap isn't settled.", "check_against_measurements": "In HSE06, eleven vertical levels in amorphous oxides were 0.9 eV from measured absorption, photoemission and detrapping energies (root mean square), which misses our bar of 0.6, though an absorption also has the attraction that these leave out. The error in a change was 1.2 eV, against 2.1 for predicting none. HSE06's thermodynamic levels in two silicate glasses failed against redox potentials in melts: under 80% of pairs were in order, and changes were worse than predicting none. A melt compensates each charge and these cells don't, and the errors follow the defect's charge, by about 1 eV for each unit.", "definitions": "A level is the Fermi level at which two relaxed charges are equal in energy, whatever barrier lies between them. A vertical level keeps the atoms of its first charge, and has no attraction between electron and hole. Each method's edges are its own highest filled and lowest empty levels of the same cell with nothing added. They can be tail states, and they and the film's own traps can lie on the miscoordinated atoms that a fast quench leaves. U is the level at which a charge gains an electron less that at which it loses one. It is given only at sites where every carrier is on or beside the defect, and the spin on the Bi changes in both steps with no bond between anions made or broken, so its mean needn't be the difference of the mean levels. A carrier counts as spread if under about half of it lies in a sphere of 15 atoms' volume. So small a cell can't hold a shallow, hydrogen-like state. A state with no unpaired electron is spin-restricted. Each method has its own state of each charge, which is the lowest that it found, except that one with a spread carrier has to be 0.7 eV lower to count, and one with a carrier trapped elsewhere 0.5 eV. Charges that weren't tried can be lower, as the film itself can trap further carriers. A bond is any contact within 0.45 Å of the covalent radii's sum that no third atom bridges at over 80°. Formation energies have the Fermi level at the method's own valence edge, and exchange atoms with rhombohedral Bi and fcc Al. They leave out what the glass itself gained, where undoing the defect shows a gain. If the Bi held all the change, its formal valence would be the charge plus 3. An atom's spin or share is that in its Voronoi cell.", "charges_tried": ["+2", "+1", "0", "−1"], "site": "2 of 6", "place_angstrom": [4.65, 0.27, 1.13], "bonds_of_the_Al_that_was_there_in_r2scan": "O at 1.75, O at 1.77, O at 1.82, O at 1.88 Å", "the_host_cells_atoms_by_number_of_bonds_in_r2scan": {"Al": {"4": 13, "5": 8, "6": 7}, "Hf": {"6": 6, "7": 7, "8": 1}, "O": {"2": 2, "3": 49, "4": 19}}, "structure_before_relaxing_made_from_the_r2scan_host": {"lattice_angstrom": [[10.732, -0.236, -0.228], [-0.23, 10.615, 0.02], [-0.227, 0.023, 10.949]], "positions_angstrom": {"Al1": [4.7, 9.43, 9.65], "Al2": [2.92, 1.14, 8.83], "Al3": [5.49, 3.4, 0.52], "Al4": [5.31, 6.59, 3.25], "Al5": [2.24, 4.52, 8.93], "Al6": [5.73, 9.26, 7.14], "Al7": [6.22, 8.2, 0.74], "Al8": [2.58, 7.55, 4.81], "Al9": [5.25, 9.54, 4.17], "Al10": [9.05, 7.23, 0.06], "Al11": [7.95, 2.32, 3.15], "Al12": [4.5, 2.11, 3.25], "Al13": [7.86, 7.38, 3.32], "Al14": [5.04, 6.18, 6.59], "Al15": [5.91, 1.43, 9.15], "Al16": [9.43, 2.27, 7.7], "Al17": [-0.6, 1.37, 5.15], "Al18": [2.67, 4.89, 3.55], "Al19": [5.08, 3.78, 8.22], "Al20": [10.55, 3.86, 3.59], "Al21": [0.62, 2.43, 10.45], "Al22": [8.09, 4.91, 1.52], "Al23": [1.06, 1.83, 2.57], "Al24": [8.66, 4.99, 9.36], "Al25": [5.43, 4.01, 4.84], "Al26": [6.66, 6.83, 8.88], "Al27": [0.74, 5.28, 6.14], "Hf28": [8.53, -0.19, 9.1], "Hf29": [0.55, 10.45, 7.16], "Hf30": [2.9, 3.01, 6.3], "Hf31": [6.69, 1.67, 5.87], "Hf32": [3.79, 6.57, 0.07], "Hf33": [2.6, 7.97, 8.03], "Hf34": [10.46, 7.96, 4.89], "Hf35": [9.47, 9.7, 1.72], "Hf36": [1.23, 9.52, 10.48], "Hf37": [2.37, 10.08, 3.18], "Hf38": [0.43, 5.35, 0.76], "Hf39": [8.85, 2.06, 0.38], "Hf40": [9.8, 7.6, 8.19], "Hf41": [8.47, 5.2, 6.17], "O42": [7.37, 1.32, 10.04], "O43": [5.61, 3.12, 9.79], "O44": [8.56, 1.0, 2.12], "O45": [9.34, 3.96, -0.15], "O46": [6.26, 10.12, 8.63], "O47": [1.96, 6.53, 0.77], "O48": [9.52, 6.05, 1.44], "O49": [4.96, 7.33, 1.59], "O50": [9.13, 8.64, 3.42], "O51": [10.24, 9.81, 8.72], "O52": [1.07, 6.51, 4.94], "O53": [5.51, 7.72, 10.0], "O54": [2.69, 1.59, 3.19], "O55": [4.2, 3.96, 3.42], "O56": [10.38, 6.22, 6.79], "O57": [1.9, 4.11, 4.96], "O58": [4.45, 4.78, 0.48], "O59": [4.18, 9.16, 7.9], "O60": [0.35, -0.11, 5.1], "O61": [10.02, 4.21, 5.24], "O62": [8.95, 3.92, 7.9], "O63": [4.89, 0.15, 2.99], "O64": [1.16, 4.1, 10.24], "O65": [5.64, 5.45, 8.22], "O66": [8.44, 1.53, 4.71], "O67": [5.61, 9.82, 0.44], "O68": [3.46, 6.46, 3.61], "O69": [-0.24, 8.7, 0.62], "O70": [7.01, 5.95, 2.56], "O71": [1.09, 4.65, 2.64], "O72": [3.33, 3.12, 8.55], "O73": [2.4, 1.25, 7.08], "O74": [1.44, 8.68, 6.45], "O75": [8.18, 8.29, 9.41], "O76": [8.15, 6.2, 7.97], "O77": [7.16, 3.35, 1.19], "O78": [6.3, 2.51, 3.73], "O79": [7.91, 8.2, 1.21], "O80": [7.03, 3.76, 5.82], "O81": [9.57, 8.8, 6.56], "O82": [0.73, 0.12, 2.37], "O83": [0.29, 2.5, 1.15], "O84": [4.73, 2.02, 1.36], "O85": [9.45, 0.06, -0.01], "O86": [5.92, 10.25, 5.67], "O87": [3.42, 6.95, 6.39], "O88": [2.99, 6.09, 9.05], "O89": [5.65, 2.14, 7.56], "O90": [9.93, 6.18, 9.88], "O91": [-0.16, 1.77, 6.82], "O92": [1.49, 4.33, 7.38], "O93": [4.53, 2.18, 5.2], "O94": [6.24, 8.18, 3.67], "O95": [9.89, 1.83, 9.33], "O96": [4.4, 0.63, 9.7], "O97": [8.98, 3.76, 2.75], "O98": [2.82, 10.04, 1.22], "O99": [1.99, 10.06, 8.61], "O100": [8.11, 1.12, 7.39], "O101": [6.15, 7.59, 7.14], "O102": [7.46, 5.95, 10.43], "O103": [1.76, 1.18, 10.21], "O104": [3.13, 8.56, 10.18], "O105": [1.31, 8.53, 3.74], "O106": [0.9, 7.92, 9.18], "O107": [0.13, 2.37, 3.92], "O108": [3.63, 9.02, 4.52], "O109": [5.69, 5.81, 4.9], "O110": [8.69, 6.62, 4.74], "O111": [4.43, 4.34, 6.48], "Bi112": [4.65, 0.27, 1.13]}}, "gap_in_hse06_ev": 5.89, "gap_in_r2scan_ev": 4.81, "levels": [{"charges": "+2/+1", "above_valence_edge_in_hse06_ev": 1.59, "below_conduction_edge_in_hse06_ev": 4.29, "above_valence_edge_in_r2scan_ev": 0.88}, {"charges": "+1/0", "above_valence_edge_in_hse06_ev": 1.33, "below_conduction_edge_in_hse06_ev": 4.56, "above_valence_edge_in_r2scan_ev": 0.64}, {"charges": "0/−1", "above_valence_edge_in_hse06_ev": 4.69, "below_conduction_edge_in_hse06_ev": 1.2, "above_valence_edge_in_r2scan_ev": 3.81}, {"charges": "+2/0", "above_valence_edge_in_hse06_ev": 1.46, "below_conduction_edge_in_hse06_ev": 4.42, "above_valence_edge_in_r2scan_ev": 0.76}], "vertical_levels": [{"from_charge": "+2", "to_charge": "+1", "above_valence_edge_in_hse06_ev": 3.19, "below_conduction_edge_in_hse06_ev": 2.7}, {"from_charge": "+1", "to_charge": "+2", "above_valence_edge_in_hse06_ev": -0.01, "below_conduction_edge_in_hse06_ev": 5.89, "notes_on_hse06": ["Here it lies within the valence band."]}, {"from_charge": "+1", "to_charge": "0", "above_valence_edge_in_hse06_ev": 2.48, "below_conduction_edge_in_hse06_ev": 3.41}, {"from_charge": "0", "to_charge": "+1", "above_valence_edge_in_hse06_ev": 0.33, "below_conduction_edge_in_hse06_ev": 5.56}, {"from_charge": "−1", "to_charge": "0", "above_valence_edge_in_hse06_ev": 2.93, "below_conduction_edge_in_hse06_ev": 2.96}], "u_by_charge_in_hse06_ev": {"+1": -0.26, "0": 3.36}, "states_in_hse06": [{"charge": "+2", "unpaired_electrons": 0, "lowest_of_the_charges_tried_at_fermi_levels": "below 1.46 eV", "formation_energy_in_r2scan_ev": 4.34, "correction_included_in_hse06_ev": 0.86, "bonds_of_the_added_Bi": "O at 1.98, O at 1.99, O at 2.14, O at 2.25, O at 2.25, O at 2.28, O at 2.29 Å", "other_minima": [{"uncorrected_energy_over_this_in_hse06_ev": 0.21, "unpaired_electrons": 0}], "unpaired_electrons_tried_in_either_method": [0], "starts": {"HSE06": 2, "r²SCAN": 15}, "largest_force_ev_per_angstrom": 0.017, "relaxed_positions_of_atoms_that_moved_over_0.15_angstrom": {"Al2": [2.91, 1.24, 9.0], "Al3": [5.58, 3.56, 0.43], "Al10": [8.86, 7.18, 0.04], "Al11": [7.9, 2.23, 3.27], "Al12": [4.37, 2.03, 3.35], "Al14": [5.12, 6.33, 6.55], "Al16": [9.76, 2.31, 7.7], "Al17": [-0.37, 1.37, 5.09], "Al19": [5.07, 3.7, 8.07], "Al21": [0.83, 2.57, 10.52], "Al22": [8.07, 4.91, 1.85], "Al23": [1.01, 1.75, 2.38], "Hf29": [0.61, 10.45, 7.39], "Hf30": [2.71, 2.83, 6.28], "Hf31": [7.07, 1.6, 6.05], "Hf36": [1.12, 8.93, 10.63], "Hf37": [2.19, 10.36, 3.86], "O42": [7.56, 1.51, 9.88], "O44": [8.39, 1.01, 2.12], "O45": [9.5, 3.9, -0.31], "O47": [1.83, 6.85, 0.58], "O51": [10.15, 9.55, 8.81], "O54": [2.73, 1.56, 2.47], "O55": [4.22, 3.85, 3.56], "O60": [0.75, -0.01, 5.16], "O63": [4.72, 0.18, 3.04], "O64": [1.26, 4.27, 10.3], "O65": [5.61, 5.41, 8.0], "O66": [8.63, 1.44, 4.71], "O69": [-0.44, 8.61, 0.71], "O70": [6.98, 5.99, 2.7], "O73": [2.47, 1.12, 7.3], "O74": [1.48, 8.76, 6.62], "O77": [7.21, 3.5, 1.17], "O78": [6.19, 2.34, 4.02], "O82": [0.59, 0.09, 2.56], "O84": [5.01, 2.17, 1.45], "O89": [5.79, 2.07, 7.53], "O91": [0.09, 1.87, 6.69], "O93": [3.38, 1.53, 4.85], "O95": [10.49, 1.68, 9.12], "O98": [2.46, 9.74, 1.31], "O99": [1.75, 10.29, 9.16], "O100": [8.45, 1.07, 7.42], "O102": [7.39, 5.9, 10.29], "O103": [2.36, 1.73, 10.64], "O106": [0.92, 7.74, 9.01], "O107": [0.29, 2.36, 3.82], "O108": [3.64, 9.04, 4.69], "O111": [4.46, 3.84, 6.28], "Bi112": [4.05, 0.51, 0.92]}}, {"charge": "+1", "unpaired_electrons": 1, "carriers": "on or beside the defect", "formation_energy_in_r2scan_ev": 5.22, "correction_included_in_hse06_ev": 0.39, "bonds_of_the_added_Bi": "O at 2.11, O at 2.13, O at 2.18, O at 2.23, O at 2.30, O at 2.56 Å", "atoms_with_most_spin": [{"atom": "O98", "spin": 0.24, "from_the_added_atom_angstrom": 2.2, "bonds": "Hf at 2.03, Bi at 2.18, Hf at 2.24 Å"}, {"atom": "Bi112", "spin": 0.2}, {"atom": "O84", "spin": 0.2, "from_the_added_atom_angstrom": 2.1, "bonds": "Al at 1.76, Al at 1.92, Bi at 2.11 Å"}, {"atom": "O96", "spin": 0.1, "from_the_added_atom_angstrom": 2.2, "bonds": "Al at 1.85, Al at 1.88, Al at 1.98, Bi at 2.23 Å"}], "other_minima": [{"uncorrected_energy_over_this_in_hse06_ev": 0.19, "unpaired_electrons": 1}], "unpaired_electrons_tried_in_either_method": [1], "starts": {"HSE06": 2, "r²SCAN": 20}, "largest_force_ev_per_angstrom": 0.013, "relaxed_positions_of_atoms_that_moved_over_0.15_angstrom": {"Al1": [4.93, 9.38, 9.63], "Al2": [3.68, 0.48, 7.98], "Al3": [5.72, 3.44, 0.33], "Al5": [2.08, 4.55, 8.91], "Al6": [5.81, 9.31, 7.02], "Al15": [6.19, 1.44, 8.85], "Al19": [4.81, 4.34, 8.97], "Al21": [0.66, 2.22, 10.47], "Al22": [8.1, 4.88, 1.77], "Hf30": [2.96, 3.13, 6.44], "Hf31": [6.5, 1.72, 5.79], "Hf37": [2.22, 10.13, 3.37], "Hf38": [0.38, 5.08, 0.75], "O42": [7.33, 1.14, 10.16], "O43": [5.86, 3.06, 9.56], "O45": [9.39, 3.85, -0.32], "O46": [6.41, 9.97, 8.57], "O47": [2.01, 6.21, 0.69], "O48": [9.52, 5.9, 1.41], "O49": [4.97, 7.09, 1.5], "O54": [2.68, 1.66, 2.99], "O55": [4.21, 4.1, 3.36], "O58": [4.73, 4.8, -0.24], "O59": [4.2, 9.39, 7.77], "O63": [4.76, 0.28, 3.03], "O64": [1.18, 3.89, 10.23], "O72": [3.38, 3.42, 8.5], "O73": [2.49, 1.18, 6.84], "O84": [4.76, 2.37, 1.34], "O89": [5.16, 1.42, 7.38], "O91": [-0.36, 1.63, 6.9], "O92": [1.34, 4.28, 7.4], "O93": [4.51, 2.33, 5.13], "O94": [6.14, 8.23, 3.52], "O96": [4.58, 0.56, 9.59], "O98": [2.55, 9.53, 1.46], "O100": [7.74, 1.46, 7.6], "O103": [1.71, 0.87, 10.71], "O111": [4.32, 4.55, 6.28], "Bi112": [4.23, 0.4, 0.8]}}, {"charge": "0", "unpaired_electrons": 0, "carriers": "on or beside the defect", "lowest_of_the_charges_tried_at_fermi_levels": "above 1.46 eV and below 4.69 eV", "formation_energy_in_r2scan_ev": 5.86, "bonds_of_the_added_Bi": "O at 2.16, O at 2.21, O at 2.26, O at 2.37, O at 2.41 Å", "unpaired_electrons_tried_in_either_method": [0, 2], "starts": {"HSE06": 1, "r²SCAN": 35}, "largest_force_ev_per_angstrom": 0.031, "relaxed_positions_of_atoms_that_moved_over_0.15_angstrom": {"Al1": [4.98, 9.4, 9.62], "Al2": [3.7, 0.47, 7.95], "Al3": [5.76, 3.49, 0.36], "Al6": [5.84, 9.29, 7.0], "Al15": [6.18, 1.47, 8.83], "Al19": [4.82, 4.35, 8.99], "Al20": [10.62, 3.8, 3.71], "Al21": [0.63, 2.21, 10.48], "Al22": [8.13, 4.87, 1.83], "Hf28": [8.61, -0.29, 9.21], "Hf30": [2.97, 3.13, 6.44], "Hf31": [6.49, 1.74, 5.78], "Hf38": [0.39, 5.06, 0.75], "O42": [7.33, 1.15, 10.12], "O43": [5.88, 3.09, 9.58], "O45": [9.42, 3.83, -0.33], "O46": [6.45, 9.94, 8.53], "O47": [2.03, 6.17, 0.68], "O48": [9.53, 5.88, 1.42], "O49": [5.0, 7.1, 1.5], "O54": [2.7, 1.63, 2.93], "O55": [4.2, 4.11, 3.37], "O58": [4.76, 4.84, -0.23], "O59": [4.22, 9.4, 7.72], "O63": [4.8, 0.29, 3.05], "O64": [1.19, 3.87, 10.22], "O67": [5.73, 9.7, 0.41], "O72": [3.4, 3.43, 8.51], "O73": [2.48, 1.18, 6.84], "O77": [7.32, 3.45, 1.12], "O84": [4.84, 2.45, 1.38], "O86": [6.0, 10.24, 5.53], "O89": [5.16, 1.48, 7.35], "O91": [-0.36, 1.65, 6.92], "O93": [4.5, 2.34, 5.1], "O94": [6.16, 8.23, 3.53], "O95": [9.87, 1.68, 9.31], "O96": [4.64, 0.56, 9.51], "O97": [8.99, 3.71, 2.92], "O98": [2.49, 9.37, 1.42], "O100": [7.71, 1.49, 7.58], "O103": [1.63, 0.84, 10.71], "O104": [3.27, 8.57, 10.09], "O105": [1.24, 8.55, 3.89], "O111": [4.31, 4.56, 6.26], "Bi112": [4.27, 0.47, 0.74]}}, {"charge": "−1", "unpaired_electrons": 1, "carriers": "on or beside the defect", "lowest_of_the_charges_tried_at_fermi_levels": "above 4.69 eV", "formation_energy_in_r2scan_ev": 9.67, "correction_included_in_hse06_ev": -0.11, "bonds_of_the_added_Bi": "O at 2.24, O at 2.30, O at 2.32, O at 2.42 Å", "atoms_with_most_spin": [{"atom": "Bi112", "spin": 0.59}], "unpaired_electrons_tried_in_either_method": [1], "starts": {"HSE06": 1, "r²SCAN": 31}, "largest_force_ev_per_angstrom": 0.041, "relaxed_positions_of_atoms_that_moved_over_0.15_angstrom": {"Al1": [5.16, 9.22, 9.49], "Al2": [3.76, 0.44, 8.01], "Al3": [5.66, 3.4, 0.36], "Al4": [5.36, 6.61, 3.05], "Al5": [2.09, 4.53, 8.86], "Al6": [5.84, 9.25, 6.83], "Al7": [6.79, 7.5, 0.31], "Al10": [9.49, 7.15, 0.29], "Al12": [4.44, 2.2, 3.11], "Al14": [4.84, 6.16, 6.24], "Al15": [6.2, 1.53, 8.79], "Al16": [9.2, 2.31, 7.87], "Al17": [-0.73, 1.38, 5.29], "Al19": [4.81, 4.35, 8.94], "Al21": [0.62, 2.18, 10.49], "Al25": [5.39, 4.09, 4.64], "Al26": [6.49, 6.84, 8.25], "Hf28": [8.55, -0.53, 9.43], "Hf29": [0.53, 10.57, 7.34], "Hf31": [6.46, 1.78, 5.76], "Hf34": [10.35, 8.03, 5.09], "Hf35": [9.58, 9.64, 1.9], "Hf36": [1.42, 9.52, 10.67], "Hf38": [0.49, 4.95, 0.77], "Hf40": [9.97, 7.57, 8.3], "O42": [7.37, 1.13, 10.05], "O43": [5.88, 3.11, 9.56], "O46": [6.64, 9.61, 8.31], "O47": [2.13, 6.06, 0.71], "O48": [9.81, 5.85, 1.52], "O49": [5.25, 7.06, 1.27], "O50": [9.06, 8.75, 3.63], "O53": [5.6, 7.38, 9.61], "O54": [2.7, 1.65, 3.05], "O55": [4.18, 4.04, 3.22], "O58": [4.76, 4.8, -0.29], "O59": [4.25, 9.36, 7.63], "O60": [0.13, -0.12, 5.37], "O63": [4.84, 0.29, 3.14], "O64": [1.18, 3.83, 10.15], "O65": [5.56, 5.43, 7.84], "O67": [6.6, 9.26, -0.11], "O68": [3.41, 6.51, 3.47], "O69": [-0.01, 8.68, 0.86], "O71": [1.13, 4.46, 2.68], "O72": [3.42, 3.44, 8.41], "O73": [2.47, 1.16, 6.9], "O74": [1.18, 8.69, 6.78], "O75": [8.54, 8.12, 9.78], "O79": [8.22, 7.96, 1.43], "O81": [9.33, 8.7, 6.76], "O82": [0.76, 0.18, 2.53], "O84": [4.68, 2.3, 1.26], "O85": [9.52, 0.01, 0.2], "O86": [6.05, 10.28, 5.46], "O87": [3.29, 7.06, 6.31], "O89": [5.12, 1.47, 7.35], "O90": [10.05, 6.05, 9.93], "O91": [-0.41, 1.74, 7.0], "O92": [1.36, 4.28, 7.34], "O93": [4.49, 2.29, 5.06], "O94": [6.21, 8.21, 3.46], "O96": [4.88, 0.41, 9.52], "O98": [2.69, 9.3, 1.42], "O99": [2.13, 10.11, 8.67], "O100": [7.6, 1.61, 7.54], "O101": [6.02, 7.54, 6.69], "O102": [7.53, 5.92, 10.82], "O103": [1.64, 0.86, 10.73], "O104": [3.46, 8.53, 10.04], "O105": [1.28, 8.74, 4.02], "O106": [1.07, 7.9, 9.35], "O109": [5.67, 5.88, 4.65], "O111": [4.22, 4.52, 6.0], "Bi112": [5.54, 0.25, 0.95]}}]}